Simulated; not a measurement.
{"subject": "Segregation of Mg in place of Si to the (011) twin boundary of TiSi2 (C54)", "series": ["Guests in place of Si at the (011) twin boundary of TiSi2 (C54), in which the guest changes", "Mg in place of Si at the grain boundaries of TiSi2 (C54), in which the boundary changes"], "method": "Plane-wave PAW r²SCAN, at a cutoff of 360 eV, with no spin–orbit coupling, zero-point energy or entropy. The periodic cell has 192 sites and one guest for every 1.13 nm² of the boundary, 11.2 Å from its images. Its size is fixed, and its second boundary, whose atoms are held, is 12.0 Å away. The learned potential PET-MAD proposed forms at the boundary from 24 starts. r²SCAN relaxed 2 of those forms, mostly the likeliest to be lowest. The perfect crystal, in a cell of 96 sites, was searched likewise. Throughout, the perfect crystal included, the guest replaces one Si atom. It may prefer another sort of site, which isn't compared here. A guest beside a vacancy wasn't tried, and a large one may lie lower there. Relaxations ran to 0.015 eV/Å, looser than the program's default, on 4 k-points with a Gaussian smearing of 0.25 eV. Each energy is a single point on 22 k-points, at a smearing of 0.15 eV, with a search for lower electronic states, extrapolated to no smearing. In those the program solves a few k-points and interpolates to the rest, which isn't its default, and the search's trials take a coarser mesh. The other cells' meshes are about as dense. The other methods are such single points on r²SCAN's lowest structures, scaled to their own volume of TiSi2: PBEsol (330 eV, lengths × 0.996) and RPBE (330 eV, lengths × 1.0114). Neighbours are an element's atoms up to 1.25 times as far as its nearest. A Bader charge is left out where the program warned that the basins are ill-defined. A segregation energy is a form's energy less that of the guest's lowest form in the perfect crystal, so a negative one means that the boundary binds it. Whether the guest would dissolve or precipitate isn't tested.", "known_errors": "In our tests on 6 cases in conducting compounds, twice the area moved the lowest segregation energy by 0.03 eV on average (3% of the mean size, and at most 0.05 eV), and the change in the work of separation by 0.02 eV on average (2% of the mean size, and at most 0.03 eV). Harder searches on other potentials found a form over 0.05 eV lower, in the bulk or at the boundary, in 1 of 20 random cases, and on the faces in 1 of 20. The wider cells were of NiAl, RuAl and TiN, the searches were in those, ZrN and TaN, and neither had a silicide or an antisite.", "lab_check": "Too few measurements could be compared to pass or fail our segregation energies in conducting compounds. Against the only one, a loosely measured free energy in NiAl, r²SCAN bound the guest too strongly, by 438% of the measured size.", "clean_boundary": {"method": "r²SCAN", "crystal": "C54", "disorientation_deg": 88.03, "energy_J_m2": 0.273, "excess_volume_A": 0.12, "work_of_separation_J_m2": 3.71, "roomiest_hole_radius_A": 2.19, "roomiest_hole_radius_in_the_bulk_A": 1.74, "repeat_in_coincidence_cells": 1, "found_by": "A search of 1,394 trials on interatomic potentials, ranked by the learned PET-MAD, varied the grains' slide, the boundary's number of atoms and its repeat, at the crystal's composition. r²SCAN relaxed the lowest candidates, and this is the lowest of those that ended soundly, or the simplest that ties with it."}, "in_the_perfect_crystal": [{"form": "in place of Si", "r²SCAN": {"site_without_the_guest": {"neighbours": "5 Si at a mean 2.66 Å and 5 Ti at a mean 2.67 Å", "Voronoi_volume_A3": 13.9}, "guest_to_neighbours_A": {"Si": [2.61, 2.61, 2.74, 2.74, 2.75, 3.11, 3.11, 3.13, 3.13], "Ti": [2.65, 2.65, 2.82, 2.82, 2.85]}, "guest_Voronoi_volume_A3": 14.7, "largest_move_of_the_host_A": 0.12, "guest_Bader_charge_e": 1.53}}], "at_the_boundary": [{"form": "in place of Si, 2.0 Å from the plane", "such_places_per_nm2": 14.13, "r²SCAN": {"site_without_the_guest": {"neighbours": "5 Si at a mean 2.63 Å and 5 Ti at a mean 2.69 Å", "Voronoi_volume_A3": 14.1}, "guest_to_neighbours_A": {"Si": [2.6, 2.62, 2.67, 2.7, 2.74, 3.09, 3.15, 3.17], "Ti": [2.69, 2.74, 2.81, 2.81, 2.89]}, "guest_Voronoi_volume_A3": 15.1, "largest_move_of_the_host_A": 0.16, "guest_Bader_charge_e": 1.52, "segregation_energy_eV": 0.02}}, {"form": "in place of Si, 1.1 Å from the plane", "such_places_per_nm2": 14.13, "r²SCAN": {"site_without_the_guest": {"neighbours": "4 Si at a mean 2.55 Å and 5 Ti at a mean 2.67 Å", "Voronoi_volume_A3": 14.1}, "guest_to_neighbours_A": {"Si": [2.46, 2.58, 2.66, 2.67, 2.94], "Ti": [2.58, 2.71, 2.73, 2.89, 2.93]}, "guest_Voronoi_volume_A3": 15.1, "largest_move_of_the_host_A": 0.15, "guest_Bader_charge_e": 1.53, "segregation_energy_eV": 0.03}}], "lowest_form": {"segregation_energy_eV": {"r²SCAN": 0.02, "PBEsol": -0.01, "RPBE": 0.01}, "agreement": "In r²SCAN, PBEsol and RPBE the value is within 0.05 eV of zero."}, "cohesion": {"method": "The cell is parted at the weakest cut that was found for the clean boundary (others may be as weak) by 13 Å of vacuum, with a dipole correction, and relaxed. The change in the work of separation is the guest's energy on the faces less that in its lowest form at the boundary (Rice and Wang's measure), so a positive one strengthens it and a negative one embrittles it. This is ideal brittle parting, with no plasticity, and it matters only as far as the guest gathers there. r²SCAN relaxed 5 of the potential's forms on the faces.", "lab_check": "Too few measurements could be compared to pass or fail our changes to cohesion in conducting compounds. r²SCAN had the right sign for 0 of 2 guests that mechanical tests find to strengthen NiAl's boundaries, or for 2 of 2 with the guest left where the cut finds it. No other compound was checked.", "doubts": ["Some of these results are doubtful; see the notes after them."], "with_the_guest_in_its_lowest_form_on_or_just_under_either_face": {"form": "in place of Si, 0.5 Å beyond the outermost plane of a face", "r²SCAN": {"site_without_the_guest": {"neighbours": "3 Si at a mean 2.42 Å and 3 Ti at a mean 2.82 Å"}, "guest_off_that_site_A": 0.71, "guest_to_neighbours_A": {"Si": [2.63, 2.64, 2.86], "Ti": [2.83, 3.35, 3.39, 3.5]}, "largest_move_of_the_host_A": 0.38, "guest_Bader_charge_e": 1.33, "change_in_work_function_eV": -0.38, "segregation_energy_eV": -1.46}, "change_in_work_of_separation_eV_per_guest": {"r²SCAN": -1.49, "PBEsol": -1.58, "RPBE": -1.35}, "at_this_coverage": {"r²SCAN": {"J_m2": -0.21, "percent_of_the_clean_work": -5.7}}, "agreement": "The methods agree on the sign. In r²SCAN, PBEsol and RPBE it lowers the work of separation of the boundary. They span 0.23 eV, or 15% of the largest."}, "with_the_guest_left_where_that_cut_finds_it": "the same form", "notes_on_the_results": {"doubts": ["Relaxed again without the guest, the host of the lowest form on the faces ends in another form, 0.22 eV below the clean parted cell in r²SCAN. The guest's energies there count from that host. If it takes that form only once the guest has gone, they're too high by as much."]}}, "structure": {"about": "The lowest form at the boundary, relaxed in r²SCAN, in Å, from the guest outwards. The boundary is normal to z.", "cell": [[9.558, 5.923, 0.0], [-9.558, 5.923, 0.0], [0.0, 0.0, 23.911]], "atoms": "Mg 0.00 0.00 0.00; Si 1.28 -2.07 0.90; Si -1.22 1.17 -2.01; Si -2.34 0.96 0.88; Ti 1.22 2.16 -1.05; Si 2.36 1.00 0.85; Ti -1.31 -1.10 2.14; Si -0.01 -1.86 -2.00; Ti -2.44 -0.91 -1.05; Ti 2.46 -0.92 -1.02; Ti 0.04 2.00 2.08; Si -1.16 -2.86 0.05; Si 1.15 0.16 -2.93; Si -1.17 2.95 0.01; Si 1.16 -1.98 3.19; Si 0.01 0.05 4.01; Si 2.39 0.99 3.17; Si -2.38 1.01 3.20; Ti 1.19 -3.87 -1.02; Si -3.61 -1.97 0.88; Ti -1.20 -0.79 -3.97; Ti 3.56 -1.03 2.03; Si 1.19 3.99 0.88; Si 3.60 1.16 -1.96; Ti -3.60 2.07 -1.00; Ti 0.03 -4.01 2.04; Ti 0.00 2.18 -3.98; Si -0.02 4.12 -1.99; Si 3.60 -2.95 0.04; Si 3.58 3.00 0.03; Si -3.60 0.14 -3.02; Si -4.77 0.03 0.03; Si 2.39 -2.83 -3.01; Si -2.39 -2.84 -3.02; Si 4.79 0.04 0.03; Si -2.39 3.09 -3.01; Si 2.40 3.10 -3.03; Si -1.21 -2.96 4.05; Si -1.22 3.01 4.04; Si -3.63 -1.98 3.19; Si 1.19 3.98 3.19; Si -1.19 -4.78 -1.97; Si 1.19 -1.71 -4.91; Ti 3.58 -0.79 -3.95; Ti -1.23 4.89 2.03; Ti 0.00 -3.75 -3.97; Si 4.79 -1.82 -1.96; Si -4.79 -1.81 -1.97; Ti -4.74 1.92 2.03; Ti 4.80 1.92 2.02; Ti 1.18 2.07 5.05; Si 2.38 1.24 -4.91; Si -2.39 1.25 -4.93; Ti -2.38 -0.89 5.05; Ti 2.40 -0.89 5.05; Si 0.00 -5.88 0.03; Si -0.01 0.24 -5.96; Si 3.57 -2.93 4.02; Si 3.56 2.99 4.02; Si -1.19 1.13 6.01; Si 4.78 0.03 4.03; Si -4.78 0.03 4.03; Si -0.01 -1.83 6.01; Si -3.60 -1.71 -4.92; Si 5.97 -1.97 0.87; Si -5.96 1.14 -1.97; Ti 5.97 2.08 -1.01; Ti -6.01 -1.03 2.03; Ti 1.18 -3.86 5.07; Ti -3.61 2.07 5.07; Ti 4.78 2.17 -3.97; Ti -4.78 2.18 -3.97; Si 1.19 4.22 -4.93; Ti -1.20 5.14 -3.97; Si -1.19 -2.72 -5.96; Si 5.97 0.13 -3.00; Si -1.19 3.20 -5.97; Si 5.96 -1.97 3.18; Si 3.58 1.14 6.01; Si -0.01 -5.89 4.03; Si 1.19 0.13 7.05; Ti -5.97 -0.78 -3.97; Si -7.16 0.99 0.87; Si -0.01 4.10 6.01; Ti -7.16 -0.89 -1.02; Ti 7.19 -0.89 -1.00; Si 7.20 1.02 0.86; Ti -2.38 -0.69 -6.91; Ti 2.40 -0.69 -6.91; Ti 1.18 2.27 -6.91; Si 3.59 -2.72 -5.96; Si 4.76 0.24 -5.96; Si -4.79 0.24 -5.97; Si 3.59 3.19 -5.96; Si -1.19 -4.79 6.02; Si 4.76 -1.82 6.01; Si 7.16 0.99 3.18; Si -4.80 -1.83 6.00; Si -7.16 0.99 3.19; Ti 1.18 -3.65 -6.91; Si -3.59 0.12 7.05; Si 5.97 -1.71 -4.92; Si 2.39 -2.83 7.05; Si -2.39 -2.84 7.05; Si 2.39 3.09 7.05; Si -2.39 3.09 7.05; Ti 5.95 2.06 5.06; Si 0.00 -1.62 -7.94; Ti -3.60 2.27 -6.91; Ti -1.20 -0.80 8.01; Si -1.21 1.34 -7.94; Si -0.01 -5.68 -5.97; Ti -0.01 2.17 8.00; Si -5.97 1.14 6.01; Ti -3.60 -3.66 -6.91; Si 7.17 1.25 -4.92; Si -7.17 1.25 -4.92; Ti 3.58 -0.79 8.01; Ti -7.16 -0.88 5.06; Si 3.57 1.34 -7.94; Ti 7.17 -0.89 5.06; Ti -0.01 -3.75 8.01; Si 1.18 0.38 -8.78; Si -8.37 0.14 -3.02; Si 0.00 4.31 -7.94; Si 1.19 -1.71 8.96; Si 5.96 0.13 7.05; Si -1.21 -4.58 -7.94; Si 2.39 1.25 8.96; Si -2.39 1.25 8.96; Si -4.78 -1.62 -7.94; Si 4.78 -1.62 -7.94; Si -2.38 -2.58 -8.78; Si 2.40 -2.58 -8.78; Si -3.60 0.38 -8.78; Ti 4.77 2.17 8.00; Ti -4.78 2.17 8.00; Ti -1.20 5.13 8.01; Si -2.38 3.34 -8.78; Si 2.40 3.34 -8.78; Si -3.59 -1.71 8.95; Si 1.19 4.21 8.96; Ti -7.16 -0.69 -6.92; Ti 7.18 -0.69 -6.91; Si -0.01 0.24 10.00; Ti -5.98 -0.80 8.01; Ti -1.24 -0.56 -9.94; Si -5.98 1.34 -7.94; Ti 0.04 2.41 -9.94; Si -1.19 -2.72 10.00; Ti 0.03 -3.52 -9.94; Ti 3.54 -0.56 -9.94; Si -1.19 3.20 10.00; Si 5.96 0.38 -8.78; Si 5.96 -1.71 8.96; Si -8.37 0.13 7.05; Si 3.59 -2.73 10.00; Si 4.77 0.24 10.00; Si -4.79 0.24 10.00; Si 3.59 3.20 10.00; Si 1.18 0.38 -11.09; Ti -2.38 -0.69 10.95; Ti 2.40 -0.69 10.95; Ti 1.18 2.27 10.95; Ti -4.74 2.41 -9.94; Ti 4.81 2.41 -9.94; Si -0.01 -5.69 10.00; Si -7.17 1.25 8.96; Si 7.17 1.25 8.96; Ti 1.18 -3.66 10.95; Ti -6.02 -0.56 -9.94; Si -2.38 -2.58 -11.09; Si 2.40 -2.58 -11.09; Si -3.60 0.38 -11.09; Ti -3.60 2.27 10.95; Si -2.38 3.34 -11.09; Si 2.40 3.34 -11.09; Si 0.00 -1.62 -11.93; Si -1.21 1.34 -11.93; Ti -3.60 -3.66 10.95; Si -8.38 0.38 -8.78; Si 3.57 1.34 -11.93; Si 5.96 0.38 -11.09; Si 0.00 4.31 -11.93; Si -1.21 -4.58 -11.93; Si -4.78 -1.62 -11.93; Si 4.78 -1.62 -11.93; Ti 8.32 -0.56 -9.94; Ti -7.16 -0.69 10.95; Ti 7.18 -0.69 10.95; Si -5.98 1.34 -11.93; Si -8.38 0.38 -11.09"}, "run_times": ["relaxations with the learned potential PET-MAD, which propose the guest's sites, 3 runs (96 to 192 atoms): 46 to 247 s each on 16 vCPUs (AMD EPYC, Intel Xeon).", "r²SCAN relaxation, 17 runs (96 to 192 atoms): 70 to 1,139 s each on 8 vCPUs (AMD EPYC, Intel Xeon).", "r²SCAN single point, with a search for lower electronic states, in the DFT code, 2 runs (96 atoms): 284 to 427 s each on 8 vCPUs (AMD EPYC).", "PBEsol stresses of the perfect crystal, for its lattice, in the DFT code (6 atoms): 76 s on 16 vCPUs (AMD EPYC).", "PBEsol single point, with a search for lower electronic states, in the DFT code, 2 runs (96 atoms): 180 to 220 s each on 8 vCPUs (AMD EPYC).", "RPBE stresses of the perfect crystal, for its lattice, in the DFT code (6 atoms): 59 s on 16 vCPUs (AMD EPYC).", "RPBE single point, with a search for lower electronic states, in the DFT code, 2 runs (96 atoms): 114 to 164 s each on 8 vCPUs (AMD EPYC, Intel Xeon).", "r²SCAN single point, with a search for lower electronic states, in the DFT code (192 atoms): 32 s on one H100.", "r²SCAN single point, with a search for lower electronic states, in the DFT code, 2 runs (192 atoms): 673 to 880 s each on 16 vCPUs (Intel Xeon).", "PBEsol single point, with a search for lower electronic states, in the DFT code, 4 runs (192 atoms): 22 to 27 s each on one H200.", "PBEsol single point, with a search for lower electronic states, in the DFT code (192 atoms): 21 s on one H100.", "RPBE single point, with a search for lower electronic states, in the DFT code, 5 runs (192 atoms): 20 to 30 s each on one H200.", "r²SCAN single point, with a search for lower electronic states, in the DFT code, 5 runs (192 atoms): 49 to 54 s each on one H200."]}